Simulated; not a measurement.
{"formula": "BaBi2O6", "space_group": "Fddd", "property": "electronic permittivity and Born charges", "method": {"name": "HSE06 perturbation theory, with the ions held, on the structure from r²SCAN", "program": "dft", "known_error": "In our tests of HSE06 on 19 crystals without moments, the electronic permittivity was typically 2% from the measured one, and at worst 35% too low."}, "notes": ["The indices and the reflectance, at normal incidence, hold well below the gap and above the vibrations, and the polarisability is by Clausius and Mossotti's relation. A single permittivity is a mean over directions, and the single index and the reflectance follow from the mean electronic permittivity. The principal indices are listed lowest first, and the birefringence is their spread.", "Tensors have x along a and y in the plane of a and b, and a Born tensor is that of the atom at its site's listed position, with a row for each direction of the field. An element's sites are numbered in the structure's order.", "The structure's stability wasn't tested in HSE06.", "The values leave out spin–orbit coupling.", "The remaining notes are on the crystal's structure and ground state.", "The gap in r²SCAN is typically 20 to 30% too narrow, by our tests."], "structure": {"origin_choice": 2, "cell": {"a": 7.96, "b": 8.138, "c": 19.291}, "sites": [["Ba", "8a", 0.125, 0.125, 0.125], ["Bi", "16g", 0.125, 0.125, 0.5403], ["O", "16e", 0.4572, 0.125, 0.125], ["O", "32h", 0.087, 0.3695, 0.027]], "relaxed_in": "r²SCAN", "starting_structure": "a guess, made by putting other elements into another crystal's structure, and relaxing or resizing it with learned potentials"}, "values": {"electronic_permittivity": 3.85, "refractive_index": 1.96, "principal_refractive_indices": [1.923, 1.937, 2.024], "birefringence": 0.101, "reflectance_below_the_gap": 0.105, "electronic_polarisability_Å3_per_formula_unit": 18.2, "electronic_permittivity_tensor": [[3.75, 0, 0], [0, 3.7, 0], [0, 0, 4.1]], "born_charges_e": [{"site": "Ba", "mean": 2.87, "tensor": [[3.17, 0, 0], [0, 2.89, 0], [0, 0, 2.56]]}, {"site": "Bi", "mean": 4.52, "tensor": [[4.05, 1.51, 0], [1.21, 4.13, 0], [0, 0, 5.38]]}, {"site": "O1", "mean": -1.98, "tensor": [[-2.06, 0, 0], [0, -1.09, -0.43], [0, -0.02, -2.77]]}, {"site": "O2", "mean": -1.99, "tensor": [[-1.79, -0.52, -0.59], [-0.58, -2.24, -0.11], [-0.52, -0.16, -1.94]]}]}, "ground_state": {"method": "r²SCAN", "program": "dft", "energy_above_hull_meV_per_atom": 24, "magnetic_order": "none"}, "notes_on_the_results": {"notes": ["The remaining notes are on the crystal's structure and ground state.", "The crystal lies 24 meV per atom above another structure of this formula, one built by analogy with a form of SrBi₂O₆, in space group P-31m."]}, "run_times": {"this_property": ["HSE06 single point (18 atoms, 3×3×3 k-mesh): 17 s on 16 vCPUs (AMD EPYC).", "HSE06 DFPT permittivity and Born charges with their ground state (18 atoms, 3×3×3 k-mesh, further k-points of its own for the field's response): 57 s on 32 vCPUs (AMD EPYC).", "Together these used 35 vCPU-minutes."]}}